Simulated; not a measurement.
{"material": "amorphous Nb₀.₉Ga₀.₁O₂.₄ on InGaAs₂", "family": "amorphous insulators on silicon, germanium and other cubic channels", "design": {"channel": "InGaAs2", "host": "Nb", "guest": "Ga", "share": 0.1, "nitrogen": 0}, "what": "one periodic stack of amorphous Nb₀.₉Ga₀.₁O₂.₄ and InGaAs₂(001), with two interfaces", "formula": "Ga28In24Nb36As40O108", "method": "A stack is periodic, with two abrupt interfaces on InGaAs₂(001), and has no native oxide, interlayer, hydrogen or fixed charge. Both of the channel's faces end in Ga and In. The insulator has just enough extra anions to take the electrons of the faces' cut bonds. The channel is an unstrained, ordered cell of eight atoms, and not a random alloy. The insulator was melted and quenched between the faces by the learned potential PET-MAD, with every mass set to 25 u, under restraints that keep the channel whole, its back bonds free of anions, the anions apart and the film unpolarised. Then r²SCAN relaxed it for up to about eight steps at one k-point, with the channel's inner planes held, and lined up the two sides by the potentials at their atoms. The insulator's edges are medians over 6 cells of the glass alone, which PET-MAD quenched and r²SCAN relaxed. They are from PBE0 with 1/ε∞ of exact exchange, in one snapshot of PET-MAD's zero-point and 300 K vibrations. The channel's edges are HSE06's at r²SCAN's lattice, with the valence edge raised as spin–orbit coupling raises r²SCAN's. The code is our DFT code, but for the channel's lattice and spin–orbit shift and the glass's ε∞, which are VASP's.", "check_against_measurements": {"summary": "This method failed its check, against internal photoemission from one group on 12 channels and photoemission from seven groups on silicon. Between channels, a change in the insulator's conduction edge over the channel's valence edge was 0.68 eV off (root mean square), where 0.5 was allowed and predicting no change gives 0.70. A change of insulator was 0.69 eV off for electrons, against 0.64, and 0.87 for holes, against 0.92. Without silica, both were about twice as far off as predicting no change. Against internal photoemission, the conduction edges of insulators other than silica lay 0.5 eV too low on silicon, on average, and 0.5 eV too high on germanium. Barriers for holes were 0.7 eV too high on average, and Al₂O₃'s and HfO₂'s on silicon 0.9 to 2.3 eV too high. Nine of the alloy channels weren't compared, SiGe among them. The channel's gap, which the barrier for electrons subtracts, is unchecked, as are the density, the permittivity and the bonds.", "properties": {}}, "caveats": ["The potential feels no long-range field, and it sets where the ions near the interface end up, and so the interface's dipole. Melting eight pairs again in r²SCAN moved their mean barriers by up to 0.7 eV, and the standard errors leave that out.", "A stack has a gap if r²SCAN gives it over 0.3 eV at its one k-point. The others are averaged in, and the mean is unsound if they are the majority.", "By our own rule, a cell is partly crystallised if its cations' strongest Bragg peak is over half a perfect crystal's. Glassy ones have 0.15 to 0.4 of it, and some lie between.", "The hybrid's gaps of these glasses can miss those of real films by about 2 eV either way. Silica's is 9.9 eV against a measured 8.9 (Afanas'ev and Stesmans, 2000)."], "this_stack": {"electron_barrier_ev": 1.469, "hole_barrier_ev": 3.418, "r2scan_gap_at_one_k_point_ev": 1.221}, "mean_of_all_stacks": {"electron_barrier_ev": 1.681, "hole_barrier_ev": 3.207, "percent_with_a_gap": 100.0}, "partly_crystallised": false, "strongest_bragg_peak_of_the_cations": 0.216, "mean_atom_of_the_channel_faces": {"bonds_to_insulator_anions": 2.438, "bonds_to_insulator_cations": 0.125, "bonds_along_the_face": 0.0, "share_with_under_four_bonds": 0.0}, "largest_force_left_ev_angstrom": 0.248, "quench_ps": 13.8, "structure_from_learned_potential": {"lattice_angstrom": [[11.782, 0.0, 0.0], [0.0, 11.782, 0.0], [0.0, 0.0, 39.222]], "sites_fractional": [["Ga", 0.0124, 0.9743, 0.3759], ["In", 0.2861, 0.2766, 0.3741], ["Ga", 0.9596, 0.4953, 0.3742], ["In", 0.3167, 0.7959, 0.3764], ["Ga", 0.5055, 0.0346, 0.3663], ["In", 0.7242, 0.2385, 0.3773], ["Ga", 0.5148, 0.4874, 0.3675], ["In", 0.6968, 0.7223, 0.3788], ["As", 0.1097, 0.3777, 0.3437], ["As", 0.3793, 0.1403, 0.3301], ["As", 0.139, 0.8728, 0.3368], ["As", 0.3886, 0.6243, 0.3381], ["As", 0.6273, 0.3662, 0.3311], ["As", 0.8857, 0.117, 0.3448], ["As", 0.6091, 0.8774, 0.3381], ["As", 0.8712, 0.6417, 0.3383], ["Ga", 0.9994, 0.2454, 0.3041], ["In", 0.2497, 0.0022, 0.2974], ["Ga", 0.0051, 0.7545, 0.3014], ["In", 0.2454, 0.4997, 0.302], ["Ga", 0.5042, 0.2549, 0.2962], ["In", 0.7548, 0.0013, 0.302], ["Ga", 0.4991, 0.7482, 0.2996], ["In", 0.7568, 0.5071, 0.299], ["As", 0.1151, 0.125, 0.2628], ["As", 0.385, 0.375, 0.2628], ["As", 0.1151, 0.625, 0.2628], ["As", 0.385, 0.875, 0.2628], ["As", 0.6151, 0.125, 0.2628], ["As", 0.885, 0.375, 0.2628], ["As", 0.6151, 0.625, 0.2628], ["As", 0.885, 0.875, 0.2628], ["Ga", 0.0, 0.0, 0.2253], ["In", 0.25, 0.25, 0.2253], ["Ga", 0.0, 0.5, 0.2253], ["In", 0.25, 0.75, 0.2253], ["Ga", 0.5, 0.0, 0.2253], ["In", 0.75, 0.25, 0.2253], ["Ga", 0.5, 0.5, 0.2253], ["In", 0.75, 0.75, 0.2253], ["As", 0.1151, 0.375, 0.1877], ["As", 0.385, 0.125, 0.1877], ["As", 0.1151, 0.875, 0.1877], ["As", 0.385, 0.625, 0.1877], ["As", 0.6151, 0.375, 0.1877], ["As", 0.885, 0.125, 0.1877], ["As", 0.6151, 0.875, 0.1877], ["As", 0.885, 0.625, 0.1877], ["Ga", 0.0, 0.25, 0.1502], ["In", 0.25, 0.0, 0.1502], ["Ga", 0.0, 0.75, 0.1502], ["In", 0.25, 0.5, 0.1502], ["Ga", 0.5, 0.25, 0.1502], ["In", 0.75, 0.0, 0.1502], ["Ga", 0.5, 0.75, 0.1502], ["In", 0.75, 0.5, 0.1502], ["As", 0.1151, 0.125, 0.1126], ["As", 0.385, 0.375, 0.1126], ["As", 0.1151, 0.625, 0.1126], ["As", 0.385, 0.875, 0.1126], ["As", 0.6151, 0.125, 0.1126], ["As", 0.885, 0.375, 0.1126], ["As", 0.6151, 0.625, 0.1126], ["As", 0.885, 0.875, 0.1126], ["Ga", 0.0039, 0.0013, 0.0728], ["In", 0.2461, 0.2525, 0.074], ["Ga", 0.9959, 0.5041, 0.0757], ["In", 0.2479, 0.7511, 0.0742], ["Ga", 0.4941, 0.0048, 0.0772], ["In", 0.7496, 0.2519, 0.0743], ["Ga", 0.4955, 0.5039, 0.0751], ["In", 0.7507, 0.7491, 0.0766], ["As", 0.1204, 0.3914, 0.0372], ["As", 0.3725, 0.1102, 0.0367], ["As", 0.1176, 0.8726, 0.0329], ["As", 0.3764, 0.6189, 0.0365], ["As", 0.6188, 0.3887, 0.0369], ["As", 0.8802, 0.1264, 0.0351], ["As", 0.614, 0.8827, 0.0442], ["As", 0.8618, 0.6074, 0.0407], ["Ga", 0.9822, 0.2801, 0.0047], ["In", 0.2917, 0.9479, 0.9908], ["Ga", 0.9668, 0.7464, 0.0075], ["In", 0.2115, 0.548, 0.9922], ["Ga", 0.5072, 0.2417, 0.0113], ["In", 0.7418, 0.9902, 0.0009], ["Ga", 0.5128, 0.7448, 0.0088], ["In", 0.7103, 0.5162, 0.9873], ["O", 0.0813, 0.0597, 0.4106], ["O", 0.6677, 0.9165, 0.9572], ["O", 0.1115, 0.5024, 0.8328], ["Nb", 0.0103, 0.0392, 0.6084], ["Nb", 0.0028, 0.7634, 0.568], ["O", 0.0246, 0.2046, 0.817], ["O", 0.0477, 0.8778, 0.5989], ["O", 0.6401, 0.3351, 0.4211], ["O", 0.4979, 0.146, 0.4593], ["O", 0.6152, 0.7312, 0.5611], ["Nb", 0.366, 0.3561, 0.9225], ["O", 0.4553, 0.8988, 0.4597], ["Nb", 0.391, 0.0447, 0.4415], ["O", 0.1171, 0.6633, 0.4676], ["O", 0.2669, 0.6818, 0.9613], ["O", 0.3415, 0.562, 0.8224], ["Nb", 0.9537, 0.2281, 0.861], ["O", 0.4829, 0.5328, 0.5307], ["O", 0.6162, 0.1483, 0.9865], ["O", 0.8554, 0.8382, 0.9865], ["O", 0.9055, 0.3979, 0.9815], ["O", 0.0185, 0.7701, 0.5178], ["O", 0.0448, 0.6393, 0.9806], ["O", 0.0485, 0.2097, 0.4705], ["O", 0.2551, 0.25, 0.9376], ["O", 0.4437, 0.3929, 0.4655], ["O", 0.1044, 0.0535, 0.7709], ["O", 0.7534, 0.5701, 0.8716], ["Nb", 0.5063, 0.7528, 0.4482], ["O", 0.7839, 0.5388, 0.4567], ["O", 0.849, 0.2703, 0.898], ["O", 0.1961, 0.0133, 0.9489], ["O", 0.6162, 0.7133, 0.632], ["O", 0.785, 0.6256, 0.5165], ["O", 0.7223, 0.8378, 0.7073], ["Nb", 0.7655, 0.7656, 0.9481], ["O", 0.8191, 0.7881, 0.6378], ["Ga", 0.0488, 0.0929, 0.6973], ["O", 0.6233, 0.9473, 0.794], ["O", 0.1942, 0.7723, 0.4122], ["O", 0.8377, 0.1282, 0.8491], ["O", 0.4535, 0.0391, 0.9417], ["O", 0.6091, 0.0906, 0.846], ["O", 0.0241, 0.0969, 0.652], ["O", 0.835, 0.9384, 0.7642], ["O", 0.0919, 0.1186, 0.582], ["Nb", 0.5672, 0.8455, 0.5929], ["O", 0.6316, 0.558, 0.3934], ["Nb", 0.0894, 0.0566, 0.458], ["O", 0.3476, 0.1975, 0.4187], ["O", 0.4243, 0.8561, 0.5898], ["O", 0.7079, 0.7247, 0.7771], ["Nb", 0.7587, 0.7141, 0.4753], ["Ga", 0.9691, 0.48, 0.8148], ["O", 0.8443, 0.8019, 0.9131], ["Nb", 0.6345, 0.5842, 0.5382], ["O", 0.676, 0.3378, 0.8642], ["O", 0.8878, 0.8963, 0.5479], ["O", 0.5377, 0.8924, 0.7396], ["Nb", 0.5414, 0.1638, 0.9433], ["Nb", 0.9403, 0.8939, 0.4931], ["O", 0.619, 0.9345, 0.6358], ["Nb", 0.05, 0.2489, 0.7706], ["O", 0.2074, 0.0978, 0.7049], ["Nb", 0.9761, 0.51, 0.9544], ["Nb", 0.6982, 0.1823, 0.8706], ["O", 0.2783, 0.3838, 0.8813], ["O", 0.852, 0.0708, 0.5946], ["O", 0.1114, 0.6539, 0.5613], ["Nb", 0.5276, 0.8699, 0.9327], ["O", 0.6011, 0.5775, 0.8208], ["Nb", 0.7355, 0.6528, 0.8295], ["Nb", 0.4588, 0.9802, 0.7725], ["O", 0.2057, 0.2493, 0.7641], ["O", 0.0364, 0.1957, 0.9677], ["O", 0.9823, 0.5232, 0.5076], ["O", 0.2068, 0.6346, 0.8889], ["O", 0.3068, 0.9431, 0.7597], ["Ga", 0.733, 0.4645, 0.4188], ["O", 0.904, 0.3163, 0.5218], ["Nb", 0.8382, 0.4437, 0.4997], ["Nb", 0.762, 0.6322, 0.6143], ["O", 0.4023, 0.6319, 0.4564], ["O", 0.8259, 0.316, 0.4636], ["O", 0.0589, 0.8912, 0.4578], ["Nb", 0.486, 0.294, 0.434], ["O", 0.4136, 0.126, 0.7572], ["O", 0.4532, 0.2852, 0.9674], ["O", 0.6835, 0.536, 0.5815], ["Nb", 0.1357, 0.1491, 0.9356], ["O", 0.4865, 0.2724, 0.9053], ["O", 0.9317, 0.4845, 0.9095], ["O", 0.289, 0.6736, 0.5157], ["O", 0.0451, 0.7981, 0.7682], ["Nb", 0.3311, 0.654, 0.9196], ["O", 0.4216, 0.5665, 0.8846], ["Nb", 0.0486, 0.7384, 0.4249], ["O", 0.4263, 0.3822, 0.3926], ["Nb", 0.78, 0.4295, 0.895], ["O", 0.613, 0.7426, 0.9238], ["O", 0.8415, 0.4051, 0.3901], ["O", 0.7743, 0.8629, 0.4938], ["O", 0.391, 0.795, 0.9123], ["O", 0.2237, 0.479, 0.5012], ["O", 0.9972, 0.3947, 0.776], ["O", 0.6948, 0.4372, 0.5192], ["O", 0.8709, 0.5967, 0.8108], ["Nb", 0.2433, 0.5192, 0.8562], ["O", 0.6302, 0.6737, 0.9872], ["Ga", 0.472, 0.6189, 0.8429], ["O", 0.0158, 0.5975, 0.4057], ["O", 0.5957, 0.6866, 0.4894], ["O", 0.5846, 0.1367, 0.3912], ["O", 0.4825, 0.7733, 0.8421], ["Nb", 0.6948, 0.8592, 0.7576], ["O", 0.9904, 0.1959, 0.7287], ["O", 0.3709, 0.4962, 0.9439], ["O", 0.9068, 0.7481, 0.4586], ["O", 0.6707, 0.1361, 0.916], ["O", 0.2529, 0.0441, 0.4643], ["O", 0.637, 0.9672, 0.5652], ["O", 0.1238, 0.4587, 0.9519], ["O", 0.7028, 0.4382, 0.9347], ["Nb", 0.6928, 0.8257, 0.6611], ["O", 0.7057, 0.8055, 0.8423], ["O", 0.8874, 0.6722, 0.5837], ["O", 0.4747, 0.7579, 0.4025], ["O", 0.0694, 0.1638, 0.8913], ["O", 0.3905, 0.9757, 0.3968], ["O", 0.4383, 0.8479, 0.9777], ["Nb", 0.3644, 0.5551, 0.498], ["O", 0.8063, 0.5411, 0.6449], ["O", 0.5558, 0.9381, 0.8896], ["Nb", 0.2519, 0.0934, 0.749], ["Nb", 0.9971, 0.93, 0.7576], ["O", 0.832, 0.6161, 0.9585], ["Nb", 0.5669, 0.9047, 0.8429], ["O", 0.434, 0.9701, 0.8195], ["O", 0.9153, 0.3782, 0.847], ["Nb", 0.8961, 0.1968, 0.4865], ["O", 0.9653, 0.8389, 0.3956], ["O", 0.03, 0.0184, 0.5072], ["O", 0.6731, 0.7536, 0.4326], ["Nb", 0.1188, 0.6078, 0.5103], ["Nb", 0.7843, 0.0136, 0.5555], ["O", 0.7931, 0.1149, 0.5204], ["O", 0.01, 0.9489, 0.7107], ["O", 0.8977, 0.052, 0.4611]]}, "structure_after_r2scan": {"lattice_angstrom": [[11.782, 0.0, 0.0], [0.0, 11.782, 0.0], [0.0, 0.0, 39.222]], "sites_fractional": [["Ga", 0.019, 0.9706, 0.3736], ["In", 0.288, 0.2788, 0.3751], ["Ga", 0.9617, 0.4958, 0.3743], ["In", 0.3252, 0.8013, 0.3772], ["Ga", 0.5057, 0.0395, 0.3684], ["In", 0.7298, 0.238, 0.3794], ["Ga", 0.5165, 0.4868, 0.3694], ["In", 0.6951, 0.723, 0.3796], ["As", 0.1108, 0.377, 0.3443], ["As", 0.3805, 0.1426, 0.3311], ["As", 0.1433, 0.8651, 0.3362], ["As", 0.3919, 0.6252, 0.3395], ["As", 0.6288, 0.3646, 0.3328], ["As", 0.888, 0.1159, 0.3454], ["As", 0.6092, 0.8801, 0.3395], ["As", 0.8702, 0.6429, 0.3394], ["Ga", 0.0, 0.2454, 0.3038], ["In", 0.2507, 0.0033, 0.2979], ["Ga", 0.0035, 0.7527, 0.3009], ["In", 0.2469, 0.5004, 0.3026], ["Ga", 0.5053, 0.2557, 0.2967], ["In", 0.7549, 0.002, 0.3022], ["Ga", 0.5, 0.7491, 0.2998], ["In", 0.756, 0.5066, 0.2996], ["As", 0.1151, 0.125, 0.2628], ["As", 0.385, 0.375, 0.2628], ["As", 0.1151, 0.625, 0.2628], ["As", 0.385, 0.875, 0.2628], ["As", 0.6151, 0.125, 0.2628], ["As", 0.885, 0.375, 0.2628], ["As", 0.6151, 0.625, 0.2628], ["As", 0.885, 0.875, 0.2628], ["Ga", 0.0, 0.0, 0.2253], ["In", 0.25, 0.25, 0.2253], ["Ga", 0.0, 0.5, 0.2253], ["In", 0.25, 0.75, 0.2253], ["Ga", 0.5, 0.0, 0.2253], ["In", 0.75, 0.25, 0.2253], ["Ga", 0.5, 0.5, 0.2253], ["In", 0.75, 0.75, 0.2253], ["As", 0.1151, 0.375, 0.1877], ["As", 0.385, 0.125, 0.1877], ["As", 0.1151, 0.875, 0.1877], ["As", 0.385, 0.625, 0.1877], ["As", 0.6151, 0.375, 0.1877], ["As", 0.885, 0.125, 0.1877], ["As", 0.6151, 0.875, 0.1877], ["As", 0.885, 0.625, 0.1877], ["Ga", 0.0, 0.25, 0.1502], ["In", 0.25, 0.0, 0.1502], ["Ga", 0.0, 0.75, 0.1502], ["In", 0.25, 0.5, 0.1502], ["Ga", 0.5, 0.25, 0.1502], ["In", 0.75, 0.0, 0.1502], ["Ga", 0.5, 0.75, 0.1502], ["In", 0.75, 0.5, 0.1502], ["As", 0.1151, 0.125, 0.1126], ["As", 0.385, 0.375, 0.1126], ["As", 0.1151, 0.625, 0.1126], ["As", 0.385, 0.875, 0.1126], ["As", 0.6151, 0.125, 0.1126], ["As", 0.885, 0.375, 0.1126], ["As", 0.6151, 0.625, 0.1126], ["As", 0.885, 0.875, 0.1126], ["Ga", 0.0075, 0.9987, 0.0721], ["In", 0.2498, 0.2484, 0.074], ["Ga", 0.9972, 0.5019, 0.076], ["In", 0.2474, 0.7522, 0.0739], ["Ga", 0.4964, 0.0024, 0.0766], ["In", 0.7519, 0.2487, 0.0738], ["Ga", 0.498, 0.4997, 0.075], ["In", 0.7529, 0.7462, 0.0766], ["As", 0.1204, 0.3862, 0.0386], ["As", 0.3762, 0.1081, 0.0354], ["As", 0.1235, 0.8747, 0.031], ["As", 0.3763, 0.6142, 0.0377], ["As", 0.6201, 0.3833, 0.0357], ["As", 0.8829, 0.1211, 0.0345], ["As", 0.6131, 0.8756, 0.044], ["As", 0.8647, 0.6046, 0.0405], ["Ga", 0.9853, 0.2765, 0.0047], ["In", 0.308, 0.9514, 0.9877], ["Ga", 0.9732, 0.7427, 0.0074], ["In", 0.2084, 0.5417, 0.9954], ["Ga", 0.5154, 0.2323, 0.0089], ["In", 0.746, 0.9778, 0.0015], ["Ga", 0.5159, 0.7329, 0.009], ["In", 0.722, 0.5096, 0.9876], ["O", 0.0965, 0.0662, 0.4055], ["O", 0.6649, 0.9041, 0.9572], ["O", 0.1336, 0.471, 0.8297], ["Nb", 0.0403, 0.0023, 0.6073], ["Nb", 0.0257, 0.7269, 0.5724], ["O", 0.0225, 0.1882, 0.815], ["O", 0.074, 0.8372, 0.6036], ["O", 0.6482, 0.3332, 0.424], ["O", 0.4941, 0.1446, 0.4614], ["O", 0.6359, 0.7202, 0.5631], ["Nb", 0.3975, 0.3216, 0.9144], ["O", 0.4556, 0.8962, 0.461], ["Nb", 0.3855, 0.0435, 0.4423], ["O", 0.1324, 0.6565, 0.4681], ["O", 0.2876, 0.6295, 0.9567], ["O", 0.3533, 0.5517, 0.8129], ["Nb", 0.9529, 0.2193, 0.8594], ["O", 0.5009, 0.5201, 0.5304], ["O", 0.6259, 0.1292, 0.9884], ["O", 0.8586, 0.8333, 0.9867], ["O", 0.9057, 0.3954, 0.9826], ["O", 0.0736, 0.7571, 0.5232], ["O", 0.0529, 0.6342, 0.981], ["O", 0.0706, 0.1853, 0.482], ["O", 0.2669, 0.245, 0.9314], ["O", 0.4537, 0.3877, 0.4668], ["O", 0.1299, 0.0419, 0.7706], ["O", 0.7615, 0.5654, 0.8703], ["Nb", 0.5152, 0.7557, 0.4494], ["O", 0.7857, 0.543, 0.4578], ["O", 0.8489, 0.2624, 0.8972], ["O", 0.2017, 0.0138, 0.9477], ["O", 0.6477, 0.7073, 0.6339], ["O", 0.7987, 0.62, 0.5186], ["O", 0.7536, 0.8284, 0.7077], ["Nb", 0.772, 0.7593, 0.9474], ["O", 0.8599, 0.7525, 0.6417], ["Ga", 0.0676, 0.0765, 0.6954], ["O", 0.6425, 0.943, 0.7937], ["O", 0.2051, 0.767, 0.4134], ["O", 0.832, 0.1259, 0.8481], ["O", 0.4543, 0.0138, 0.9446], ["O", 0.6166, 0.0769, 0.8489], ["O", 0.0361, 0.0675, 0.6504], ["O", 0.8595, 0.9409, 0.7641], ["O", 0.1451, 0.0682, 0.5853], ["Nb", 0.61, 0.8453, 0.5931], ["O", 0.6328, 0.5592, 0.3956], ["Nb", 0.0732, 0.0537, 0.4515], ["O", 0.3518, 0.195, 0.4188], ["O", 0.4686, 0.8692, 0.5953], ["O", 0.7361, 0.7264, 0.7772], ["Nb", 0.7643, 0.7039, 0.4765], ["Ga", 0.9854, 0.4672, 0.8137], ["O", 0.8515, 0.8022, 0.9133], ["Nb", 0.6495, 0.5719, 0.5407], ["O", 0.6784, 0.3341, 0.8652], ["O", 0.9124, 0.8395, 0.5522], ["O", 0.5678, 0.8982, 0.7374], ["Nb", 0.5602, 0.1273, 0.9438], ["Nb", 0.9671, 0.8488, 0.4995], ["O", 0.6852, 0.9284, 0.6334], ["Nb", 0.0595, 0.234, 0.7697], ["O", 0.2247, 0.0937, 0.704], ["Nb", 0.9821, 0.5022, 0.9543], ["Nb", 0.6975, 0.1769, 0.8737], ["O", 0.3261, 0.3559, 0.8717], ["O", 0.8984, 0.0432, 0.5835], ["O", 0.1304, 0.6147, 0.5618], ["Nb", 0.5274, 0.8463, 0.932], ["O", 0.6196, 0.5746, 0.816], ["Nb", 0.7519, 0.6467, 0.8281], ["Nb", 0.4811, 0.9804, 0.7702], ["O", 0.217, 0.2407, 0.7645], ["O", 0.0514, 0.1986, 0.9681], ["O", 0.9994, 0.5192, 0.5072], ["O", 0.2217, 0.5905, 0.8858], ["O", 0.3317, 0.9394, 0.7566], ["Ga", 0.7356, 0.4657, 0.4196], ["O", 0.9164, 0.3157, 0.525], ["Nb", 0.858, 0.4419, 0.5011], ["Nb", 0.783, 0.6054, 0.6174], ["O", 0.4237, 0.6239, 0.4571], ["O", 0.8568, 0.3249, 0.4651], ["O", 0.0669, 0.8933, 0.4613], ["Nb", 0.4937, 0.2851, 0.4344], ["O", 0.4332, 0.1263, 0.7557], ["O", 0.4739, 0.2581, 0.9623], ["O", 0.6909, 0.522, 0.5843], ["Nb", 0.1415, 0.1484, 0.934], ["O", 0.5182, 0.2232, 0.9014], ["O", 0.9379, 0.472, 0.9097], ["O", 0.3096, 0.6494, 0.5157], ["O", 0.0612, 0.7884, 0.7699], ["Nb", 0.3496, 0.6184, 0.9144], ["O", 0.4344, 0.5602, 0.8734], ["Nb", 0.0603, 0.7336, 0.4258], ["O", 0.4306, 0.3792, 0.3945], ["Nb", 0.7848, 0.4249, 0.8942], ["O", 0.6222, 0.7255, 0.9238], ["O", 0.8453, 0.4058, 0.3918], ["O", 0.7984, 0.8546, 0.4993], ["O", 0.3976, 0.7666, 0.9109], ["O", 0.2433, 0.4608, 0.497], ["O", 0.0058, 0.3791, 0.7747], ["O", 0.7126, 0.4317, 0.5209], ["O", 0.8911, 0.5883, 0.8119], ["Nb", 0.2727, 0.4936, 0.8493], ["O", 0.6353, 0.6637, 0.9884], ["Ga", 0.4814, 0.6186, 0.8323], ["O", 0.0226, 0.5964, 0.4062], ["O", 0.6091, 0.6907, 0.492], ["O", 0.5833, 0.1424, 0.3944], ["O", 0.4887, 0.7724, 0.8337], ["Nb", 0.7211, 0.8605, 0.7575], ["O", 0.0056, 0.1755, 0.7278], ["O", 0.4147, 0.4636, 0.9315], ["O", 0.9232, 0.7356, 0.4627], ["O", 0.6946, 0.1081, 0.918], ["O", 0.2467, 0.0401, 0.4618], ["O", 0.6812, 0.9538, 0.5616], ["O", 0.1253, 0.445, 0.955], ["O", 0.711, 0.4356, 0.9342], ["Nb", 0.7354, 0.8128, 0.6613], ["O", 0.7122, 0.7963, 0.8427], ["O", 0.9142, 0.6269, 0.5881], ["O", 0.4854, 0.7594, 0.4041], ["O", 0.0667, 0.1586, 0.891], ["O", 0.3905, 0.9721, 0.3976], ["O", 0.4372, 0.8263, 0.9767], ["Nb", 0.388, 0.5314, 0.4954], ["O", 0.8103, 0.5101, 0.6486], ["O", 0.5515, 0.919, 0.8892], ["Nb", 0.2718, 0.091, 0.748], ["Nb", 0.021, 0.9211, 0.7574], ["O", 0.8413, 0.6131, 0.9583], ["Nb", 0.5777, 0.8996, 0.8418], ["O", 0.4501, 0.9748, 0.8167], ["O", 0.9225, 0.3702, 0.8459], ["Nb", 0.9116, 0.1966, 0.4898], ["O", 0.9785, 0.842, 0.3992], ["O", 0.9753, 0.0026, 0.5118], ["O", 0.6838, 0.7579, 0.4349], ["Nb", 0.1481, 0.5916, 0.5096], ["Nb", 0.8245, 0.9885, 0.545], ["O", 0.7974, 0.1164, 0.5172], ["O", 0.0384, 0.9315, 0.7105], ["O", 0.9143, 0.0891, 0.4505]]}, "definitions": "The barrier for holes is the channel's valence edge less the insulator's, and that for electrons is the insulator's conduction edge less the channel's. By our own rule, the glass's valence edge passes over one filled level for every 20 anions, which in oxides usually puts it 0.2 to 0.7 eV under the highest, and with nitrogen can put it further. Its conduction edge passes over up to as many empty levels that are spread over fewer than ten atoms.", "run_times": ["r²SCAN and HSE06 on the channel's crystal in our DFT code (8 atoms): 279 s on 16 vCPUs (AMD EPYC).", "melt, quench and vibrations of the glass with PET-MAD, 6 runs (102 atoms): 2,081 to 2,597 s each on 4 vCPUs (AMD EPYC).", "r²SCAN relaxation of the glass in our DFT code, 6 runs (102 atoms): 242 to 1,016 s each on 16 vCPUs (AMD EPYC, Intel Xeon).", "levels of the glass in our DFT code, once with HSE06 and twice with dielectric-dependent PBE0, 6 runs (102 atoms): 358 to 429 s each on 16 vCPUs (AMD EPYC).", "melt and quench of the insulator on the channel with PET-MAD, 10 runs (236 atoms): 868 to 1,286 s each on 16 vCPUs (AMD EPYC).", "r²SCAN relaxation of the stack in our DFT code, 10 runs (236 atoms): 397 to 866 s each on 16 vCPUs (AMD EPYC, Intel Xeon)."]}